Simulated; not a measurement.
{"formula": "Y2TiIr4Ga3", "space_group": "P-4m2", "property": "Mössbauer parameters", "of": {"nucleus": "193Ir"}, "method": {"name": "r²SCAN", "program": "dft", "known_error": "These runs use's own PAW data, which differ from the ground state's."}, "notes": ["Spin–orbit coupling is left out, which can move the gradients at and beside Ir. In our tests it moved some heavy elements' by next to nothing, and Bi's in Bi₂Se₃ by over half."], "values": {"sites": {"Ir1": {"isomer_shift_mm_per_s": -0.03, "quadrupole_splitting_mm_per_s": 4.69, "Vzz_1e21_V_per_m2": 30.4, "asymmetry": 0, "Vzz_axis": "along c"}, "Ir2": {"isomer_shift_mm_per_s": 0.04, "quadrupole_splitting_mm_per_s": 4.27, "Vzz_1e21_V_per_m2": 27.7, "asymmetry": 0, "Vzz_axis": "along c"}, "Ir3": {"isomer_shift_mm_per_s": 1.68, "quadrupole_splitting_mm_per_s": -4.76, "Vzz_1e21_V_per_m2": -28.2, "asymmetry": 0.77, "Vzz_axis": "along c (towards a neighbouring Ga)"}}, "mean_isomer_shift_mm_per_s": 0.84}, "structure": {"cell": {"a": 4.125, "c": 10.647}, "sites": [["Y", "2g", 0, 0.5, 0.2722], ["Ti", "1a", 0, 0, 0], ["Ir", "1c", 0.5, 0.5, 0.5], ["Ir", "1d", 0, 0, 0.5], ["Ir", "2g", 0, 0.5, 0.8601], ["Ga", "1b", 0.5, 0.5, 0], ["Ga", "2g", 0, 0.5, 0.6274]], "relaxed_in": "r²SCAN", "starting_structure": "a calculated one from the Alexandria database"}, "ground_state": {"method": "r²SCAN", "program": "dft", "energy_above_hull_meV_per_atom": 73, "magnetic_order": "none"}, "notes_on_the_results": {"notes": ["The parameters are for atoms at rest. Velocities are for the γ ray of 73 keV. The splitting has the sign of eQVzz, for the ground level's tabulated quadrupole moment Q of +751 mb (Stone, IAEA, INDC(NDS)-0833, 2021). A site's number counts its element's sites in the structure's order.", "By Löwdin's projections in the DFT code, Ir1's d orbitals hold 8.11 electrons, and dxy + dx²−y² − (dxz + dyz)/2 − dz² is −0.10, with z along the axis of Vzz; Ir2's d orbitals hold 8.10 electrons, and dxy + dx²−y² − (dxz + dyz)/2 − dz² is −0.12, with z along the axis of Vzz; Ir3's d orbitals hold 8.15 electrons, and dxy + dx²−y² − (dxz + dyz)/2 − dz² is +0.09, with z along the axis of Vzz. These counts move charge from anions to cations, so they compare only between sites with like neighbours, and to about 0.03 electron. A positive imbalance makes Vzz more positive, but uneven p orbitals, which aren't counted, often outweigh it.", "The isomer shift is against Ir metal, from the density at the nucleus by a straight line that is fitted to the measured shifts of 7 sites. So few sites make the known error itself unsure, and five of them are complex ions, which we calculated in salts of our own choice."]}, "run_times": {"this_property": ["r²SCAN single point with electric field gradients (10 atoms, 2,250 k-points): 4.5 min on 4 vCPUs (Intel Xeon).", "r²SCAN single point with electric field gradients on a coarser k-mesh as a check (10 atoms, 968 k-points): 95 s on 4 vCPUs (Intel Xeon).", "r²SCAN single point (10 atoms, 486 k-points): 73 s on 4 vCPUs (Intel Xeon).", "Together these used 29 vCPU-minutes."]}}